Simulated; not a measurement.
{"formula": "Rb6AlSb3", "space_group": "P2_1/m", "property": "Bader charges", "method": {"name": "r²SCAN+rVV10, with Bader's analysis of the density", "program": "our DFT code", "known_error": "In our tests on over 100 crystals, our DFT code's and VASP's mean charges of an element differed by 0.01 e in the median, and by about 0.3 e at most, in perchlorates, where our DFT code's match a calculation with all the electrons."}, "notes": ["A Bader charge is not an oxidation state: in a salt it's usually smaller, and in an alloy it also counts how the atoms share the space.", "Our own script averages the atoms' charges, and gives any maximum of the density on a bond between two like atoms of a non-metal or metalloid to those atoms.", "The values leave out spin–orbit coupling.", "The remaining notes are on the crystal's structure and ground state.", "Without spin–orbit coupling, a narrow gap in r²SCAN+rVV10 of a compound of Sb, Te, Hg or Tl can be too wide as well as too narrow."], "values": {"mean_charges_e": {"Rb": 0.71, "Al": 1.45, "Sb": -1.9}, "mean_basin_volumes_Å3": {"Rb": 31.6, "Al": 16.1, "Sb": 63.7}}, "structure": {"cell": {"a": 10.561, "b": 6.207, "c": 12.325, "beta": 100.74}, "sites": [["Rb", "2e", 0.0408, 0.25, 0.0765], ["Rb", "2e", 0.0518, 0.25, 0.4517], ["Rb", "2e", 0.3669, 0.25, 0.9799], ["Rb", "2e", 0.3802, 0.25, 0.328], ["Rb", "2e", 0.4049, 0.25, 0.6334], ["Rb", "2e", 0.7467, 0.25, 0.216], ["Al", "2e", 0.8232, 0.25, 0.7196], ["Sb", "2e", 0.0737, 0.25, 0.7711], ["Sb", "2e", 0.6796, 0.25, 0.8765], ["Sb", "2e", 0.7114, 0.25, 0.5117]], "relaxed_in": "r²SCAN+rVV10", "starting_structure": "a measured one from the Crystallography Open Database"}, "ground_state": {"method": "r²SCAN+rVV10", "program": "our DFT code", "energy_above_hull_meV_per_atom": 0, "magnetic_order": "none"}, "run_times": {"this_property": ["Our DFT code, r²SCAN+rVV10 single point with Bader charges (20 atoms, 48 k-points): 25 s on 16 vCPUs (AMD EPYC)."]}}